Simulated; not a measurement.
{"formula": "KMn8O16", "space_group": "P-1", "property": "relaxed structure and formation energy", "method": {"name": "r²SCAN+U (U = 1.7 eV on Mn)", "program": "dft", "known_error": "On oxides and halides with a U in our tests, it missed measured formation enthalpies by 0.03 eV per atom and volumes by 1% on average. Its competing phases and elements may have used any of our builds. Put on one zero, their energies agreed within 0.13 meV per atom in nine of ten, but about one magnetic run in fifty ended in another state."}, "notes": ["A learned potential took the relaxation's first steps, and DFT finished it. No distortion of lower symmetry was looked for, except any that an order of spins or orbitals brings, so the crystal may be unstable against one.", "The hull is built from a list of measured and predicted phases of these elements, in the same method. Most of those were relaxed by a learned potential and then loosely by DFT, which in a few left the potential's cell as it was.", "The energies of the metals with a U, and of O₂, F₂ and Cl₂, each have a shift that is fitted to measured formation enthalpies.", "The states at the Fermi level are averaged over about 0.1 eV.", "A label such as Mn1 counts that element's sites, in the structure's order.", "The formation energy is relative to bcc K, Mn's fitted energy and O₂'s fitted energy.", "Our list of phases has no other structure of this formula, so none was compared.", "The relaxed crystal is itself among the listed phases, one from the Materials Project.", "r²SCAN+U can choose the wrong magnetic order, or give one to a crystal that really has none."], "caution": "Some of these results are doubtful; see the notes after them.", "values": {"formation_energy_eV_per_atom": -1.922, "energy_above_hull_meV_per_atom": 0, "band_gap_eV": 0.0, "states_at_fermi_level_per_eV_per_atom": 0.19, "unenhanced_sommerfeld_coefficient_mJ_per_K2_per_mol_of_atoms": 0.46, "density_g_per_cm3": 4.42, "volume_Å3_per_atom": 11.05, "magnetic_order": "ferrimagnetic", "kind_of_order_is_decided_in_this_method": false, "net_moment_μB_per_formula_unit": 13.0, "dimensions_of_bonding": 3, "is_polar": false, "nearest_neighbours_Å": {"Mn–O": 1.88, "K–O": 2.87}, "neighbours": {"K": "8 O (2 at 2.87, 2 at 2.88 and 4 at 2.89 Å) [distorted KO₈ cube; 4 more O at 3.30 to 3.31 Å]", "Mn1, Mn2 and Mn3": "6 O at 1.88 to 1.93 Å [MnO₆ octahedron, angles 81 to 100°]", "Mn4": "6 O at 1.89 to 1.99 Å [MnO₆ octahedron, angles 80 to 100°]", "O1, O3, O6 and O8": "3 Mn at 1.88 to 1.92 Å", "O2, O4, O5 and O7": "3 Mn at 1.88 to 1.99 Å and 1 K at 2.87 to 2.89 Å"}, "shortest_distances_of_other_pairs_Å": {"Mn–Mn": 2.87, "K–Mn": 3.58}, "lowest_mixture_of_other_formulas": [{"formula": "KMn6O12", "space_group": "C2/m", "share_of_atoms": 0.76, "formation_energy_eV_per_atom": -1.947, "structure_is_from": "the Materials Project"}, {"formula": "MnO2", "space_group": "P4_2/mnm", "share_of_atoms": 0.24, "formation_energy_eV_per_atom": -1.836, "structure_is_from": "the Materials Project"}], "energy_above_that_mixture_meV_per_atom": -2}, "measured": ["Measured on KMn8O16 (cryptomelane, C2/m): density 4.3 g/cm³.", "Measured on KMn8O16 (cryptomelane, C2/m): density 4.398 g/cm³ (X-ray)."], "structure": {"cell": {"a": 5.74, "b": 7.098, "c": 7.073, "alpha": 87.27, "beta": 78.28, "gamma": 78.24}, "sites": [["K", "1a", 0, 0, 0], ["Mn", "2i", 0.0762, 0.1812, 0.5148], ["Mn", "2i", 0.1666, 0.5138, 0.8184], ["Mn", "2i", 0.3343, 0.4821, 0.1815], ["Mn", "2i", 0.4255, 0.8158, 0.4843], ["O", "2i", 0.0223, 0.6233, 0.2926], ["O", "2i", 0.1471, 0.3577, 0.047], ["O", "2i", 0.1644, 0.7068, 0.6245], ["O", "2i", 0.1694, 0.9531, 0.3589], ["O", "2i", 0.3218, 0.0532, 0.6425], ["O", "2i", 0.3294, 0.2943, 0.3784], ["O", "2i", 0.3496, 0.6405, 0.952], ["O", "2i", 0.4791, 0.3824, 0.7071]], "relaxed_in": "r²SCAN+U (U = 1.7 eV on Mn)", "before_relaxation": {"source": "a calculated one from the Materials Project", "space_group": "P-1", "cell": {"a": 5.731, "b": 7.071, "c": 7.075, "alpha": 87.61, "beta": 78.3, "gamma": 78.3}, "sites": [["K", "1a", 0, 0, 0], ["Mn", "2i", 0.0757, 0.1821, 0.514], ["Mn", "2i", 0.1672, 0.5137, 0.818], ["Mn", "2i", 0.334, 0.4829, 0.1819], ["Mn", "2i", 0.4251, 0.8181, 0.4827], ["O", "2i", 0.0217, 0.624, 0.2921], ["O", "2i", 0.1468, 0.3573, 0.0484], ["O", "2i", 0.1678, 0.7075, 0.6238], ["O", "2i", 0.171, 0.9521, 0.3574], ["O", "2i", 0.3258, 0.0484, 0.6414], ["O", "2i", 0.3319, 0.2946, 0.3792], ["O", "2i", 0.35, 0.6413, 0.9516], ["O", "2i", 0.4795, 0.3785, 0.7062]]}}, "notes_on_the_results": {"notes": ["Through its 6 O, each Mn shares edges with 4 Mn, and corners with 4 Mn (Mn–O–Mn 129 to 131°). That count leaves out K.", "The magnetic order is undecided, since the lowest states are too close to rank with confidence.", "Occupations of the d shells' natural orbitals, out of 1 for each spin, with U = 1.7 eV on Mn: Mn1, majority 0.99 × 3, 0.47, 0.45 and minority 0.33 × 2, 0.16, 0.14, 0.13; Mn2, majority 0.99 × 3, 0.54, 0.50 and minority 0.31, 0.30, 0.13, 0.12, 0.09; Mn3, majority 0.99 × 3, 0.55, 0.49 and minority 0.31, 0.30, 0.13, 0.12, 0.09; Mn4, majority 0.99 × 3, 0.67, 0.49 and minority 0.29, 0.26, 0.11, 0.10, 0.08.", "The electrons with a U may settle in several states, and this is the lowest that a search found in this cell.", "Its Fermi level lies about 0.3 eV above a gap of about 1.3 eV, with 1 electron between them for every 25 atoms.", "The crystal comes out as a metal with its U, which suits insulators: a U favours moments, and an order of charges or orbitals that would open a gap can be missed."]}, "run_times": {"relaxation_and_ground_state": ["The learned potential PET-OMat, first guess at the structure, which DFT may not use (25 atoms): 16 s on 4 vCPUs (AMD EPYC).", "r²SCAN+U single point, 71 runs: from 13 s (25 atoms, 36 k-points, spin-polarised) to 2.9 min (25 atoms, 324 k-points, spin-polarised) on 16 vCPUs (Intel Xeon), summing to 49 min.", "r²SCAN+U search for the lowest filling of the orbitals, 2 runs (25 atoms, 12 k-points, spin-polarised, light settings): 44 to 62 s each on 4 vCPUs (Intel Xeon).", "r²SCAN+U relaxation, 6 runs (spin-polarised): from 2.5 min (25 atoms, 160 k-points, 8 steps) to 3.2 min (50 atoms, 80 k-points, 7 steps) on 16 vCPUs (Intel Xeon), summing to 17 min.", "r²SCAN+U single point with band energies, 3 runs (25 atoms, 324 k-points, spin-polarised): from 1.8 min (bands at 37 k-points) to 2.5 min (bands at 15 k-points) on 16 vCPUs (Intel Xeon), summing to 6.2 min.", "Together these used 19 vCPU-hours."]}}